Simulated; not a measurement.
{"formula": "MgPtAuZn", "space_group": "I-4m2", "property": "Bader charges", "method": {"name": "r²SCAN, with Bader's analysis of the density", "program": "our DFT code", "known_error": "In our tests on over 100 crystals, our DFT code's and VASP's mean charges of an element differed by 0.01 e in the median, and by about 0.3 e at most, in perchlorates, where our DFT code's match a calculation with all the electrons."}, "notes": ["A Bader charge is not an oxidation state: in a salt it's usually smaller, and in an alloy it also counts how the atoms share the space.", "Our own script averages the atoms' charges, and gives any maximum of the density on a bond between two like atoms of a non-metal or metalloid to those atoms.", "Electrons between the atoms, as in an electride, count as an atom's unless the density has a maximum there.", "The values leave out spin–orbit coupling."], "structure": {"cell": {"a": 4.085, "c": 7.424}, "sites": [["Mg", "2a", 0, 0, 0], ["Pt", "2c", 0, 0.5, 0.25], ["Au", "2d", 0, 0.5, 0.75], ["Zn", "2b", 0, 0, 0.5]], "relaxed_in": "r²SCAN", "starting_structure": "a calculated one from the Alexandria database"}, "values": {"mean_charges_e": {"Mg": 1.63, "Pt": -1.18, "Au": -0.89, "Zn": 0.43}, "mean_basin_volumes_Å3": {"Mg": 5.2, "Pt": 22.8, "Au": 21.7, "Zn": 12.3}}, "ground_state": {"method": "r²SCAN", "program": "our DFT code", "energy_above_hull_meV_per_atom": 50, "magnetic_order": "none"}, "run_times": {"this_property": ["Our DFT code, r²SCAN single point with Bader charges (4 atoms, 3,456 k-points): 32 s on 4 vCPUs (AMD EPYC)."]}}